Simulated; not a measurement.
{"material": "amorphous SiO₂/largely crystalline HfO₂ with an oxide layer of 75% Ce and 25% Ac", "family": "dipole layers between amorphous silica and largely crystalline hafnia", "design": {"dopant": "Ac", "codopant": "Ce", "share": 75}, "added_cations_1e14_per_cm2": {"Ac": 1.81, "Ce": 5.44}, "method": "Learned potentials made this structure. NEP89 quenched the two films, and PET-MAD relaxed them, and then, with every mass set to 25 u, melted the middle of the stack at 5000 K, held it at 3200 K for 4.5 ps, cooled it to 1400 K in 9 ps and then to 100 K, and relaxed it. r²SCAN at 500 eV (PAW, Γ point, dipole correction) then relaxed it for up to 12 steps, towards 0.12 eV/Å. Atoms tagged 0 stayed where the potentials put them, and those tagged 2 moved as one body. The undoped stacks' and crystalline oxides' values were calculated beforehand in the DFT code, with the same PAW files. A threshold shift is the vacuum step of a blank, which is the same stack with a layer of HfO₂, less this stack's.", "check_against_measurements": "This method missed its check: for six elements, differences between mean shifts were 0.32 V off, where 0.25 was allowed and predicting no change gives 0.44. That supports a large change's direction, and not its size. The other quantities are unchecked. No measured shift was compared for Ac. No measured shift was compared for Ce.", "limits": "There is no silicon channel, gate metal or fixed charge, and the layer was put at the interface by hand. The potentials have no explicit long-range electrostatics. PET-MAD's energies favour large dipoles more than r²SCAN's do, so it probably exaggerates differences between layers. The slab's free faces can set its gap. The melt's height is fixed by an assumed volume for each oxide, which the added thickness mostly repeats.", "note": "This is one small glass. Its step scatters from glass to glass by 0.6 to 1.2 V, depending on the layer, so only the mean of many is a prediction. A state's shares are as the DFT code divides it among the atoms, and another division would give other shares.", "zero_of_the_shifts": "The blank only adds HfO₂ to HfO₂, which should shift nothing, yet its vacuum step lies 0.26 ± 0.05 V from that of the stack with no layer, for an unknown cause. So the zero of these shifts is unsure by about that much, and those from the blank were mostly more negative than the measured ones.", "threshold_shift_of_all_cells_V": {"mean": -0.595, "standard_error": 0.069, "cells": 121, "mean_from_the_stack_with_no_layer": -0.328}, "r2SCAN": {"vacuum_step_hafnia_less_silica_eV": -1.412, "slab_gap_eV": 1.702, "highest_filled_state_shares": {"O": 0.95, "Si": 0.02, "Hf": 0.01, "Ce": 0.02, "Ac": 0.0}, "lowest_empty_state_shares": {"O": 0.04, "Si": 0.0, "Hf": 0.0, "Ce": 0.96, "Ac": 0.0}, "threshold_shift_V": -0.016, "largest_force_left_eV_per_angstrom": 0.088, "dopants": {"Ac": {"effective_coordination_number": 7.15, "oxygen_bond_angstrom": 2.591, "share_of_its_oxygens_on_Si": 0.33, "share_of_its_oxygens_on_Hf": 0.53}, "Ce": {"effective_coordination_number": 5.81, "oxygen_bond_angstrom": 2.274, "share_of_its_oxygens_on_Si": 0.39, "share_of_its_oxygens_on_Hf": 0.57}}, "Si_O_Si_bridges": 40, "oxygens_on_one_Si": 16, "O_O_bonds": 0}, "structure_from_the_learned_potentials": {"cell_angstrom": [10.5, 10.5, 30.0], "elements": "O Si Si Si O O O Si O O O Si Si O Si O Si Si Si O Si O O Si O O O Si Si O O O O O Si O O Si O O Si O O O O Si O O Si O O O O Si O Si O O O Si Si O O Si O O O O O O O O O O O O O O O Hf O O O Hf O O O Hf O O Hf O Hf O O O O Hf O O O Hf O O Hf O O Hf Hf Hf O O O Hf O Hf O O O O O Hf Hf Hf Hf O O O Hf Hf O O Hf O O O Hf Hf Hf O Hf O O O O O O Ce Ce O O O O Ce Ce O O O O Ce Ac O O Ce O O Ac", "tags": "00111100000110111001000110100110001110100111110011010100111110001101111012212111111212121221211121122221122121122121221212122111122212221121222111111111111111111111111", "positions_angstrom": [[3.377, 3.662, 6.142], [4.443, 4.417, 7.126], [6.941, 6.299, 9.342], [4.589, 4.562, 10.113], [7.617, 6.566, 13.322], [1.93, 8.345, 14.852], [4.053, 10.207, 8.591], [3.452, 9.07, 7.588], [10.32, 10.194, 5.956], [0.429, 7.787, 7.239], [9.6, 4.135, 7.454], [0.887, 1.627, 11.916], [4.902, 10.47, 9.928], [0.727, 4.237, 5.498], [3.888, 2.125, 11.755], [0.768, 1.149, 10.361], [0.212, 8.027, 11.507], [1.226, 7.245, 8.587], [0.24, 4.218, 8.572], [1.634, 8.345, 12.193], [5.361, 7.169, 7.07], [0.87, 9.965, 8.41], [9.397, 2.346, 5.465], [8.442, 6.218, 11.99], [10.025, 2.524, 12.212], [4.699, 8.564, 6.684], [5.233, 9.395, 11.093], [9.644, 3.925, 5.867], [10.428, 0.563, 9.086], [8.968, 0.12, 9.705], [6.329, 0.646, 9.505], [4.219, 6.012, 7.003], [7.773, 5.666, 8.098], [6.551, 6.678, 6.078], [9.137, 3.374, 11.123], [4.687, 1.604, 13.082], [8.033, 2.449, 10.416], [0.819, 9.331, 6.91], [3.732, 5.696, 10.93], [2.749, 7.837, 8.426], [1.814, 3.294, 6.345], [7.829, 6.845, 10.574], [3.552, 9.876, 13.498], [2.321, 2.426, 12.13], [3.664, 9.003, 19.172], [2.654, 8.509, 13.425], [6.019, 4.172, 6.733], [0.948, 5.666, 8.684], [7.677, 0.86, 10.383], [4.672, 3.359, 11.158], [9.992, 1.498, 7.832], [8.44, 4.588, 11.878], [1.41, 1.772, 5.934], [4.381, 0.892, 17.32], [2.364, 9.515, 6.46], [7.235, 5.285, 6.588], [4.948, 5.167, 13.329], [10.214, 3.837, 10.017], [0.531, 7.858, 9.928], [1.788, 5.108, 14.634], [3.734, 5.911, 12.563], [4.112, 3.984, 8.651], [5.928, 7.349, 8.598], [10.37, 1.303, 6.251], [6.086, 5.087, 9.953], [1.174, 1.272, 16.011], [1.483, 3.366, 7.943], [10.0, 6.657, 12.023], [3.867, 0.992, 10.644], [1.37, 9.211, 17.572], [3.866, 7.456, 13.05], [8.346, 4.826, 5.472], [6.457, 2.538, 18.792], [3.326, 5.324, 22.718], [10.325, 0.073, 22.715], [6.567, 7.986, 18.512], [6.824, 7.851, 22.527], [9.899, 4.349, 19.852], [2.878, 6.434, 18.694], [3.2, 7.516, 20.395], [4.743, 3.98, 20.548], [8.212, 4.036, 17.496], [5.801, 7.532, 15.47], [10.326, 3.85, 24.103], [1.599, 8.862, 20.706], [8.574, 2.556, 24.475], [8.466, 1.779, 20.693], [1.575, 1.186, 22.997], [1.902, 3.558, 19.688], [5.074, 7.808, 24.483], [3.326, 3.848, 24.1], [1.802, 3.507, 14.88], [5.077, 1.185, 22.997], [3.39, 1.246, 18.632], [1.579, 6.326, 20.944], [1.675, 1.289, 20.788], [3.324, 2.597, 22.514], [10.048, 8.435, 20.472], [8.071, 9.164, 20.461], [1.579, 4.996, 24.534], [3.325, 0.07, 22.712], [8.575, 6.442, 23.014], [1.574, 2.556, 24.468], [9.061, 1.199, 15.201], [5.53, 10.221, 12.901], [8.576, 10.252, 24.531], [10.326, 5.326, 22.722], [6.878, 7.371, 20.35], [10.324, 9.105, 24.11], [1.998, 10.173, 19.273], [4.748, 2.25, 16.508], [5.075, 2.555, 24.469], [10.318, 2.601, 22.516], [8.816, 5.578, 18.558], [5.076, 4.995, 24.533], [1.257, 5.35, 19.201], [10.316, 7.852, 22.528], [8.572, 7.809, 24.489], [5.465, 5.208, 16.531], [6.824, 2.599, 22.515], [10.312, 7.162, 18.931], [8.575, 1.189, 23.0], [6.319, 3.547, 16.848], [5.077, 6.437, 23.011], [6.827, 3.848, 24.102], [2.316, 5.388, 13.126], [5.034, 6.828, 20.921], [5.648, 0.001, 17.769], [6.306, 5.686, 14.63], [3.325, 9.104, 24.106], [6.827, 5.324, 22.719], [1.576, 10.251, 24.528], [10.371, 2.381, 20.08], [5.074, 10.251, 24.529], [1.572, 7.809, 24.481], [8.577, 4.997, 24.535], [6.6, 3.506, 20.494], [3.478, 2.475, 20.377], [6.825, 9.103, 24.109], [0.195, 5.19, 17.451], [1.575, 6.438, 23.011], [6.826, 0.071, 22.715], [3.323, 7.849, 22.526], [8.716, 6.74, 20.892], [10.393, 10.288, 19.484], [0.872, 0.636, 13.188], [8.586, 6.784, 16.815], [2.657, 1.357, 14.703], [6.968, 0.318, 19.508], [9.684, 9.185, 11.995], [2.43, 5.986, 15.828], [6.866, 9.793, 14.295], [9.46, 9.002, 15.558], [9.019, 10.38, 13.622], [0.207, 7.219, 16.227], [0.192, 5.58, 14.714], [7.338, 0.454, 11.939], [3.596, 10.464, 16.247], [5.176, 1.308, 20.874], [7.264, 8.669, 16.474], [3.684, 7.837, 16.779], [7.234, 3.934, 15.071], [10.258, 2.126, 18.145], [10.161, 0.179, 17.113], [8.173, 10.256, 17.755], [7.075, 5.299, 19.669], [9.814, 3.46, 15.763]]}, "structure_after_r2SCAN": {"cell_angstrom": [10.5, 10.5, 30.0], "elements": "O Si Si Si O O O Si O O O Si Si O Si O Si Si Si O Si O O Si O O O Si Si O O O O O Si O O Si O O Si O O O O Si O O Si O O O O Si O Si O O O Si Si O O Si O O O O O O O O O O O O O O O Hf O O O Hf O O O Hf O O Hf O Hf O O O O Hf O O O Hf O O Hf O O Hf Hf Hf O O O Hf O Hf O O O O O Hf Hf Hf Hf O O O Hf Hf O O Hf O O O Hf Hf Hf O Hf O O O O O O Ce Ce O O O O Ce Ce O O O O Ce Ac O O Ce O O Ac", "tags": "00111100000110111001000110100110001110100111110011010100111110001101111012212111111212121221211121122221122121122121221212122111122212221121222111111111111111111111111", "positions_angstrom": [[3.377, 3.662, 6.142], [4.443, 4.417, 7.126], [6.93, 6.284, 9.341], [4.604, 4.513, 10.101], [7.661, 6.445, 13.316], [1.845, 8.166, 14.732], [4.053, 10.207, 8.591], [3.452, 9.07, 7.588], [10.32, 10.194, 5.956], [0.429, 7.787, 7.239], [9.6, 4.135, 7.454], [0.868, 1.566, 11.908], [5.014, 10.305, 9.871], [0.727, 4.237, 5.498], [3.947, 2.042, 11.809], [0.769, 1.158, 10.34], [0.168, 7.911, 11.446], [1.226, 7.245, 8.587], [0.24, 4.218, 8.572], [1.596, 8.253, 12.093], [5.361, 7.169, 7.07], [0.87, 9.965, 8.41], [9.397, 2.346, 5.465], [8.445, 6.13, 11.95], [10.054, 2.531, 12.207], [4.699, 8.564, 6.684], [5.351, 9.147, 10.951], [9.644, 3.925, 5.867], [10.428, 0.563, 9.086], [9.002, 0.046, 9.702], [6.397, 0.528, 9.401], [4.219, 6.012, 7.003], [7.773, 5.666, 8.098], [6.551, 6.678, 6.078], [9.143, 3.323, 11.089], [4.677, 1.56, 13.183], [8.076, 2.37, 10.362], [0.819, 9.331, 6.91], [3.717, 5.65, 10.855], [2.749, 7.837, 8.426], [1.814, 3.294, 6.345], [7.819, 6.818, 10.578], [3.474, 9.773, 13.34], [2.353, 2.253, 12.106], [3.571, 8.638, 19.022], [2.598, 8.388, 13.338], [6.019, 4.172, 6.733], [0.948, 5.666, 8.684], [7.7, 0.791, 10.33], [4.644, 3.268, 11.106], [9.992, 1.498, 7.832], [8.368, 4.509, 11.804], [1.41, 1.772, 5.934], [4.292, 0.525, 17.147], [2.364, 9.515, 6.46], [7.235, 5.285, 6.588], [4.939, 5.036, 13.185], [10.224, 3.823, 10.013], [0.463, 7.849, 9.873], [1.734, 4.89, 14.472], [3.708, 5.807, 12.483], [4.112, 3.984, 8.651], [5.928, 7.349, 8.598], [10.37, 1.303, 6.251], [6.096, 5.055, 9.954], [1.032, 1.074, 15.86], [1.483, 3.366, 7.943], [10.023, 6.508, 11.95], [4.14, 0.774, 10.852], [1.258, 8.85, 17.41], [3.814, 7.332, 13.012], [8.346, 4.826, 5.472], [6.388, 2.147, 18.56], [3.195, 4.921, 22.495], [10.194, -0.33, 22.492], [6.419, 7.599, 18.304], [6.694, 7.448, 22.305], [9.786, 3.989, 19.654], [2.758, 6.054, 18.491], [3.069, 7.12, 20.192], [4.664, 3.564, 20.342], [8.108, 3.713, 17.285], [5.768, 7.214, 15.32], [10.195, 3.447, 23.881], [1.466, 8.46, 20.505], [8.443, 2.153, 24.252], [8.321, 1.423, 20.485], [1.444, 0.784, 22.775], [1.785, 3.159, 19.474], [4.944, 7.406, 24.26], [3.195, 3.446, 23.878], [1.8, 3.298, 14.728], [4.946, 0.783, 22.775], [3.313, 0.864, 18.456], [1.451, 5.92, 20.73], [1.567, 0.901, 20.585], [3.193, 2.195, 22.292], [9.918, 8.06, 20.263], [7.933, 8.781, 20.265], [1.448, 4.594, 24.312], [3.194, -0.332, 22.489], [8.445, 6.039, 22.792], [1.444, 2.153, 24.246], [8.857, 0.897, 15.182], [5.45, 10.118, 12.731], [8.445, 9.85, 24.309], [10.195, 4.923, 22.499], [6.73, 6.968, 20.122], [10.194, 8.703, 23.888], [1.893, 9.794, 19.115], [4.635, 1.892, 16.334], [4.945, 2.152, 24.247], [10.187, 2.198, 22.294], [8.715, 5.24, 18.353], [4.945, 4.592, 24.31], [1.155, 4.958, 18.988], [10.186, 7.45, 22.306], [8.442, 7.407, 24.267], [5.418, 4.85, 16.323], [6.693, 2.196, 22.292], [10.22, 6.814, 18.717], [8.444, 0.786, 22.778], [6.26, 3.183, 16.598], [4.947, 6.035, 22.788], [6.696, 3.445, 23.88], [2.302, 5.207, 12.99], [4.9, 6.422, 20.704], [5.56, -0.398, 17.517], [6.321, 5.41, 14.487], [3.195, 8.702, 23.884], [6.697, 4.922, 22.497], [1.446, 9.848, 24.306], [10.265, 2.036, 19.904], [4.944, 9.848, 24.307], [1.442, 7.407, 24.259], [8.446, 4.594, 24.313], [6.53, 3.12, 20.267], [3.372, 2.099, 20.175], [6.695, 8.701, 23.886], [0.095, 4.853, 17.248], [1.445, 6.036, 22.789], [6.696, -0.332, 22.492], [3.192, 7.446, 22.304], [8.595, 6.363, 20.64], [10.286, 9.943, 19.306], [0.76, 0.517, 13.116], [8.494, 6.48, 16.609], [2.616, 1.162, 14.638], [6.856, -0.046, 19.326], [9.586, 9.015, 11.912], [2.339, 5.768, 15.678], [6.719, 9.56, 14.108], [9.395, 8.736, 15.394], [8.903, 10.156, 13.535], [0.174, 6.952, 16.072], [0.14, 5.338, 14.53], [7.3, 0.399, 11.871], [3.436, 10.142, 16.099], [5.057, 0.888, 20.649], [7.214, 8.358, 16.288], [3.695, 7.524, 16.662], [7.174, 3.601, 14.841], [10.096, 1.798, 17.985], [10.08, -0.12, 16.966], [8.095, 9.84, 17.644], [6.96, 4.916, 19.458], [9.769, 3.165, 15.545]]}, "run_times": ["melt and quench of 2 cells with the learned potential PET-MAD, 64 runs (167 atoms): 2,176 to 5,663 s each on 4 vCPUs (AMD EPYC, Intel Xeon).", "r²SCAN relaxation, 126 runs (167 atoms): 623 to 8,731 s each on 16 vCPUs (AMD EPYC, Intel Xeon).", "HSE06 single point, 4 runs (167 atoms): 1,169 to 1,828 s each on 16 vCPUs (AMD EPYC, Intel Xeon).", "r²SCAN relaxation, with no result as it passed its time limit: 21,604 s on 16 vCPUs (Intel Xeon)."]}